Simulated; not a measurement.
{"formula": "HfRu2Zn", "space_group": "P4/mmm", "property": "orbital make-up of the electronic states", "method": {"name": "r²SCAN, with Löwdin's projections of the states", "program": "our DFT code", "known_error": "In our tests on 61 crystals, our DFT code and VASP agreed within 0.05 eV on a centre and 1 point on a share nine times in ten, but another choice of orbitals often changes a share by 10 to 60% of itself, and typically moves a centre by 0.1 eV, or by 0.3 for an early metal's d and 0.7 for a metal's p."}, "notes": ["Our DFT code projects the states on free atoms' orbitals, made orthogonal by Löwdin's method, and our own script averages over energy, so counts and shares are approximate.", "A shell's centre is the mean energy of the middle 80% of its filled states, over all its element's atoms, and its marks are the means around their 10% and 90% points. Its count includes its share of the bonds, so a formally empty shell has one too.", "In our tests against measurement (in arXiv:1505.05245 and arXiv:2007.11150), r²SCAN put the d states of Zn and Cd 1.6 to 3.2 eV too high.", "Energies are from the Fermi level, and states are counted down to −12 eV, or −17 for Hf 5d and Zn 3d. A shell may have gaps between its marks, so its centre is a mean and needn't be a level. Weight in a distant band can pull a mark far out, and the centre too.", "Densities of states are of both spins, and are converged to about 5%, except beside narrow peaks and in dips. Those at the Fermi level are averaged over about 0.1 eV, so beside a steep edge they take in its tail.", "The rest of the states lies in shells that aren't named, such as most elements' outer s, or in no orbital, as between the atoms. Most metals' empty p shells aren't projected on, so their neighbours' counts and shares take in part of that weight.", "These states are calculated without spin–orbit coupling, which would split Hf 5d.", "The remaining notes are on the crystal's structure and ground state.", "The magnetic orders were compared without spin–orbit coupling, which is strong on Ru, and can change which is lowest."], "caution": "The crystal's structure or ground state is in some doubt; see the notes after the results.", "structure": {"cell": {"a": 4.315, "c": 3.236}, "sites": [["Hf", "1a", 0, 0, 0], ["Ru", "2e", 0, 0.5, 0.5], ["Zn", "1c", 0.5, 0.5, 0]], "relaxed_in": "r²SCAN", "starting_structure": "a calculated one from the Alexandria database"}, "values": {"filled_shells": {"Hf 5d": {"electrons_per_atom": 3.0, "centre_eV": -2.87, "lower_mark_eV": -5.1, "upper_mark_eV": -0.9}, "Ru 4d": {"electrons_per_atom": 7.6, "centre_eV": -2.14, "lower_mark_eV": -4.2, "upper_mark_eV": -0.5}, "Zn 3d": {"electrons_per_atom": 9.9, "centre_eV": -6.85, "lower_mark_eV": -7.0, "upper_mark_eV": -6.3}}, "states_at_the_fermi_level_per_eV_per_atom": 0.77, "mean_states_per_eV_per_atom_in_ranges_from_the_fermi_level": {"−1.5 to 0 eV": 1.06, "−0.3 to 0 eV": 0.74, "0 to 0.3 eV": 0.78, "0 to 1.5 eV": 0.35}, "shares_at_the_fermi_level_percent": {"Ru 4d": 74, "Hf 5d": 11, "Zn 3d": 2, "the rest": 13}, "states_at_the_fermi_level_per_eV_per_atom_of_its_element": {"Hf 5d": 0.34, "Ru 4d": 1.14, "Zn 3d": 0.053}}, "ground_state": {"method": "r²SCAN", "program": "our DFT code", "energy_above_hull_meV_per_atom": 96, "magnetic_order": "ferromagnetic"}, "notes_on_the_results": {"notes": ["Within 1.5 eV of the Fermi level the density of states, per eV and atom and averaged over about 0.1 eV, is highest (1.19) at −0.55 eV. Within 1.5 eV of the Fermi level it is lowest (0.083) at +1.25 eV.", "The remaining notes are on the crystal's structure and ground state.", "DFT often gives a metal weak moments that the real one lacks, so this one's may not be real."]}, "run_times": {"this_property": ["Our DFT code, r²SCAN single point with density of states (4 atoms, 704 k-points, 4,500-point k-mesh for the density of states, spin-polarised): 1.7 min on 4 vCPUs (Intel Xeon)."]}}